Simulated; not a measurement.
{"formula": "TlAlGeS3", "space_group": "P2_1/m", "property": "point defect", "of": {"defect": "Si on Al's site"}, "method": {"name": "r²SCAN supercell at one k-point, searched from several starting structures in PBEsol, corrected for its size, and set against HSE06's band edges", "program": "VASP 6.6.1, with our DFT code for the band edges and the permittivity, and pydefect 0.10.1 for the correction"}, "notes": ["Charges from +1 to −1 were calculated, in a supercell of 48 atoms whose images lie 10.5 Å apart. There, at one mean-value k-point, away from Γ, VASP relaxed eleven defect structures with PBEsol, and then, with r²SCAN, the best at each charge that the defect held. A relaxation stops, often at its first step in the second functional, once it is predicted to gain under 4 meV more in the first or 8 meV in the second, and that gain is counted. One that runs out of steps may have up to 50 meV left. The size correction (after Kumagai and Oba) uses a static permittivity of 14 to 29 by axis.", "The remaining notes are on the crystal's structure and ground state.", "With spin–orbit coupling a gap in r²SCAN is usually too narrow, so it needn't be nearer the real one than the gap without."], "caution": "Some of these results are doubtful; see the notes after them.", "structure": {"cell": {"a": 8.073, "b": 3.593, "c": 10.081, "beta": 110.19}, "sites": [["Tl", "2e", 0.2228, 0.25, 0.2556], ["Al", "2e", 0.6257, 0.25, 0.1481], ["Ge", "2e", 0.1456, 0.25, 0.5592], ["S", "2e", 0.152, 0.25, 0.7917], ["S", "2e", 0.5937, 0.25, 0.9055], ["S", "2e", 0.6422, 0.25, 0.3962]], "relaxed_in": "r²SCAN", "starting_structure": "a calculated one from the Open Quantum Materials Database"}, "values": {"host_band_gap_eV": 1.11, "stable_charges": [1, 0, -1], "transition_levels": [{"charges": "+1/0", "above_valence_band_eV": 0.88, "below_conduction_band_eV": 0.23}, {"charges": "0/-1", "above_valence_band_eV": 0.89, "below_conduction_band_eV": 0.23}], "formation_energy_with_fermi_level_at_valence_band_top_eV": {"+1": 0.81, "0": 1.69, "-1": 2.58}, "formation_energy_with_fermi_level_in_mid_gap_eV": 1.37, "growth_for_these_energies": {"favours_the_defect": "most", "chemical_potentials_from_elements_at_0_K_eV": {"Si": -1.3, "Al": -2.3}, "in_equilibrium_with": ["the phases into which the crystal would decompose, in its place", "elemental Ge", "solid Tl₃Al₇S₁₂ from the Materials Project", "solid TlAlS₂ from the Materials Project", "solid Tl₂Ge₂S₅ from the Materials Project", "solid TlAlSiS₄ from our own calculations"]}, "unpaired_electrons": {"+1": 0, "0": 1, "-1": 0}, "capture_of_a_carrier": {"charge_before": 0, "captures": "hole", "zero_phonon_line_eV": 0.88, "relaxation_energy_eV": 0.3, "mean_phonon_energy_meV": 29, "huang_rhys_factor": null, "classical_barrier_to_nonradiative_capture_eV": 0.27, "emission_peak_if_radiative_eV": 0.58, "emission_width_at_300_K_eV": 0.31}}, "ground_state": {"method": "r²SCAN", "program": "our DFT code", "energy_above_hull_meV_per_atom": 59, "magnetic_order": "none"}, "notes_on_the_results": {"notes": ["Aligned by the mean electrostatic potential, HSE06's valence-band top lies 0.13 eV below r²SCAN's, and its conduction-band bottom 0.08 eV above r²SCAN's, whose gap is 0.90 eV with the supercell's settings. These values leave out spin–orbit coupling, which narrows the ground state's gap by 0.20 eV. Unless it is said below, a deep level stays put while those edges move, so its depth changes by that edge's shift.", "At a charge of +1, it has 6 S at 2.27 to 2.37 Å, where Al had 6 S at 2.37 to 2.46 Å. At a charge of 0, with one unpaired electron and 32% of the atoms' spin on one Si, it has 6 S at 2.30 to 2.44 Å, where Al had 6 S at 2.37 to 2.46 Å. At a charge of −1, it has 6 S at 2.33 to 2.62 Å, where Al had 6 S at 2.37 to 2.46 Å.", "These energies put the crystal 59 meV per atom above its competing phases of other formulas, so it is taken as level with them, which narrows the chemical potentials' range or fixes them.", "At a charge of 0 the defect can capture a hole from the valence-band top, which frees 0.88 eV. The atoms then move, by 5.2 amu^½ Å in mass-weighted distance, and give 0.30 eV to phonons, so the emission peaks at 0.58 eV. Of that relaxation, 0.14 eV is the correction for the cell's size, mostly for the ions' polarisation beyond it. The motion and its forces are only those within the cell. By the forces that set off that motion, the phonons' mean energy is 29 meV, and so the Huang–Rhys factor is 10. That makes the band 0.22 eV wide at half its height in the cold, and 0.31 eV at 300 K. The two states' parabolas cross 0.27 eV up, which is the classical barrier to capture without light. Any error in HSE06's gap passes into these energies. Stiff modes rule the phonons' mean energy, and far softer ones the atoms' motion, so that Huang–Rhys factor can't be trusted. In our tests in GaN, this method's emission peaks were 0.15 to 0.9 eV too low.", "At a charge of −1 the extra electrons spread widely from each of the search's usual starting structures that settled in PBEsol, whose conduction band lies too low. So four distorted starting structures were relaxed again at a k-point where that band lies 0.20 eV higher. The lowest structure that kept those electrons localised was relaxed in r²SCAN at the usual k-point, and kept them there too.", "No growth is in equilibrium with so unstable a crystal. Its own atoms' chemical potentials are on average 0.06 eV higher than those that are used, and one element's may be many times that, which would shift the formation energies, but not the levels.", "The charge 0 is stable by only 0.01 eV, which is within this method's error, so it may not be stable at all. Only the nearest neighbours are listed, so longer bonds may be left out.", "The remaining notes are on the crystal's structure and ground state.", "Without spin–orbit coupling, a narrow gap in r²SCAN of a compound of Sb, Te, Hg or Tl can be too wide as well as too narrow."], "on_the_method": {"known_error": "Twenty donors' levels were 0.15 eV from measured ones on average, but the seven deeper than 0.1 eV were 0.4 off and the worst 1.4; formation energies were 0.5 eV off for Schottky and Frenkel pairs, nearly all in halides, and a like calculation of neutral oxygen vacancies was 0.8 eV off."}}, "run_times": {"this_property": ["Our DFT code, r²SCAN single point, 2 runs (12 atoms): 10 s (40 k-points) and 19 s (144 k-points) on 4 vCPUs (Intel Xeon).", "Our DFT code, HSE06 single point with band energies (12 atoms, 70 k-points, bands at 5 k-points): 5.9 min on 16 vCPUs (Intel Xeon).", "Our DFT code, r²SCAN single point with band energies (12 atoms, 70 k-points, bands at 4 k-points): 11 s on 4 vCPUs (Intel Xeon).", "Our DFT code, r²SCAN DFPT Γ-point phonons, permittivity and Born charges with their ground state (12 atoms, 72 k-points, further k-points of its own for the field's response): 58 s on 16 vCPUs (AMD EPYC).", "Our DFT code, r²SCAN DFPT Γ-point phonons with their ground state (12 atoms, 336 k-points): 74 s on 16 vCPUs (Intel Xeon).", "pydefect, finite-size charge corrections, 13 runs: 2 to 3 s each on 4 vCPUs (AMD EPYC), summing to 27 s.", "Its runs, timed or not, include those on the perfect crystal, and any on an element, but not those behind its hull of competing phases."]}}